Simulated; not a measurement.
{"molecule": "CoCp(PMe3)", "what": "The cross section and rate for the ionisation of (cyclopentadienyl)(trimethylphosphine)cobalt by electrons, with its polarisability, in the gas", "formula": "C8H14CoP", "ligands": {"Cp": "cyclopentadienyl", "PMe3": "trimethylphosphine"}, "about": "Each species is calculated as one molecule in vacuum, in its lowest form found. Molecules are chosen to fill series, and some have never been made.", "series": ["The ions of MCp(PMe3), in the gas", "The ions of CoCpL (L neutral), in the gas"], "method": {"structure": "The lowest form found of the neutral, a triplet, from starts that the learned potential OrbMol-v2 proposed. It was relaxed in ωB97X-D3(BJ), in PySCF.", "cross_section": "The binary-encounter-Bethe (BEB) model of Kim and Rudd (Phys. Rev. A 50, 3954), a formula with no fitted constant, on the binding and kinetic energies of Hartree–Fock orbitals from PySCF 2.15.1. Those are in def2-TZVP. The level with the largest share (58%) of the orbital that ωB97X-D3(BJ)'s ion lacks is moved to ωB97M-V's vertical ionisation energy, as is any that lies above that, and the others keep Hartree–Fock's energies, which are often too deep. The rates depend strongly on those levels, so they're rougher than the peak. It's the total over all the ions that a collision gives, but leaves out excitation followed by autoionisation. Orbitals of like energies are listed together. Atoms beyond Ne have that basis uncontracted, and SBKJC core potentials, after Huo and Kim (Chem. Phys. Lett. 319, 576). Ionisation from those cores is left out.", "on_G₀W₀'s_levels": "The same sum, on ωB97X-D3(BJ)'s orbitals in that basis, with their binding energies from PySCF's G₀W₀ (density-fitted, by analytic continuation), and with no level moved. Each estimates a band of the photoelectron spectrum, without spin–orbit coupling, though beyond about 20 eV a real band often breaks up into satellites. Levels that DFT puts deeper than 40 eV only keep DFT's energies, and are marked so. A level's make-up is Löwdin's, in the free atoms' orbitals. Each spin has levels of its own, which only roughly stand for the ion's multiplets.", "dipole_and_polarisability": "ωB97M-V without its VV10 term, in PySCF, with all electrons in x2c-TZVPPall and diffuse functions. The polarisability is the electronic part alone, from the dipole in small static fields."}, "checks_against_measurements": ["On 1 measured peak cross section of a transition metal's compound, BEB on Hartree–Fock's levels is off by 0.30 Å² (2.0%), but that is too few to judge. BEB on G₀W₀'s levels is off by 9.7%.", "The rates, and the cross sections away from the peak, aren't checked.", "On 23 measured first photoelectron bands of transition metals' compounds (mostly closed shells), G₀W₀ is off by a mean of 0.25 eV (2.6%) and at most 0.7 eV, which passes the limit of 5% that was set beforehand. Their deeper levels aren't checked.", "On 16 measured polarisabilities (of hydrides, halides, three metallocenes and OsO4), ωB97M-V is off by a mean of 0.31 Å³ (3.6%), which passes the limit of 6% that was set beforehand, as do its trends. It had no case like this one, so this counts as unchecked."], "vertical_ionisation_energy_eV": {"ωB97M-V": 5.99, "PBE0-D3(BJ)": 5.88, "r²SCAN-D4": 6.09, "B2GP-PLYP-D3(BJ)": 6.44}, "Hartree–Fock_orbitals_[binding_eV,kinetic_eV,electrons]": [[7.1, 44.5, 1], [7.3, 77.0, 1], [7.4, 45.6, 1], [8.0, 43.0, 1], [9.2, 120.4, 1], [9.6, 179.5, 1, "moved to the ionisation energy"], [9.9, 47.4, 1], [10.0, 172.0, 1], [10.8, 32.4, 1], [11.9, 175.9, 3], [13.0, 30.7, 2], [13.0, 59.0, 2], [13.3, 93.8, 1], [13.3, 111.2, 1], [13.4, 36.9, 2], [13.5, 47.0, 1], [13.6, 64.8, 1], [13.8, 27.3, 1], [13.9, 37.6, 1], [14.2, 34.5, 2], [14.8, 85.9, 2], [14.9, 28.1, 2], [15.4, 27.3, 4], [16.2, 24.4, 4], [16.8, 23.4, 2], [18.4, 28.0, 2], [19.3, 35.8, 4], [20.1, 22.9, 2], [25.2, 41.4, 4], [25.8, 33.6, 4], [28.4, 24.9, 2], [31.0, 38.1, 2], [73.8, 113.2, 3], [80.6, 114.9, 3], [117.4, 59.8, 1], [123.1, 60.4, 1], [305.1, 435.9, 16]], "BEB_cross_section_Å²": {"8 eV": 0.334, "10 eV": 1.27, "12 eV": 2.35, "15 eV": 4.44, "20 eV": 9.52, "30 eV": 17.5, "50 eV": 24.5, "70 eV": 26.2, "100 eV": 25.9, "200 eV": 21.1, "500 eV": 12.8, "1000 eV": 7.89}, "its_peak": {"eV": 78, "Å²": 26.3}, "BEB_rate_coefficient_for_Maxwellian_electrons_m³_per_s": {"kT = 2 eV": {"value": 1.5e-15, "with_the_methods'_highest_and_lowest_ionisation_energies": [1.4e-15, 1.5e-15]}, "kT = 3 eV": {"value": 7.9e-15, "with_the_methods'_highest_and_lowest_ionisation_energies": [7.7e-15, 7.9e-15]}, "kT = 5 eV": {"value": 4e-14, "with_the_methods'_highest_and_lowest_ionisation_energies": [3.9e-14, 4e-14]}, "kT = 10 eV": {"value": 1.8e-13, "with_the_methods'_highest_and_lowest_ionisation_energies": [1.8e-13, 1.8e-13]}}, "on_G₀W₀'s_levels": {"G₀W₀_levels_[binding_eV,kinetic_eV,electrons,make-up]": [[6.1, 140.7, 1, "67% Co 3d, 27% C 2p"], [6.3, 168.3, 1, "81% Co 3d"], [6.6, 77.3, 1, "63% C 2p, 21% Co 3d"], [6.8, 80.9, 1, "72% C 2p, 24% Co 3d"], [6.8, 168.4, 1, "81% Co 3d"], [7.7, 161.3, 1, "73% Co 3d"], [7.9, 182.5, 2, "86% Co 3d"], [8.1, 72.2, 2, "70% C 2p, 28% Co 3d"], [8.9, 111.0, 1, "47% Co 3d, 29% C 2p"], [9.4, 155.3, 1, "70% Co 3d, 27% C 2p"], [10.0, 31.1, 1, "50% P 3p"], [10.4, 101.2, 1, "44% Co 3d, 23% C 2p"], [12.1, 31.5, 4, "60% C 2p"], [12.3, 37.5, 4, "77% C 2p"], [12.6, 27.9, 1, "84% C 2p"], [12.7, 30.9, 1, "81% C 2p"], [13.0, 35.3, 2, "70% C 2p, 26% H 1s"], [13.0, 43.4, 2, "66% C 2p, 24% H 1s"], [14.0, 28.2, 2, "59% C 2p, 39% H 1s"], [14.4, 27.0, 4, "60% C 2p, 36% H 1s"], [15.1, 24.5, 4, "59% C 2p, 30% H 1s"], [15.5, 22.9, 2, "56% C 2p, 29% H 1s"], [16.7, 27.5, 2, "56% C 2p, 30% H 1s"], [17.2, 36.5, 4, "48% C 2p, 25% C 2s"], [18.1, 23.4, 2, "38% C 2p, 28% P 3s"], [21.6, 42.2, 4, "55% C 2s, 29% C 2p"], [22.7, 34.4, 4, "52% C 2s, 36% H 1s"], [24.5, 24.5, 2, "41% C 2s, 24% H 1s"], [26.0, 38.7, 2, "63% C 2s, 25% C 2p"], [65.3, 113.5, 3, "100% Co 3p", "DFT's"], [68.0, 114.6, 3, "100% Co 3p", "DFT's"], [103.4, 59.8, 1, "98% Co 3s", "DFT's"], [105.9, 60.2, 1, "98% Co 3s", "DFT's"], [279.2, 435.5, 16, "99% C 1s", "DFT's"]], "BEB_cross_section_Å²": {"8 eV": 0.495, "10 eV": 1.62, "12 eV": 2.91, "15 eV": 6.02, "20 eV": 12.4, "30 eV": 21.7, "50 eV": 29.3, "70 eV": 30.9, "100 eV": 30.3, "200 eV": 24.6, "500 eV": 14.9, "1000 eV": 9.15}, "its_peak": {"eV": 76, "Å²": 31.0}, "BEB_rate_coefficient_for_Maxwellian_electrons_m³_per_s": {"kT = 2 eV": 2e-15, "kT = 3 eV": 1e-14, "kT = 5 eV": 5.1e-14, "kT = 10 eV": 2.3e-13}, "agreement": "Its first level, at 6.05 eV, is 1% above ωB97M-V's vertical ionisation energy. Its peak is 18% above that on Hartree–Fock's levels, and its rate at kT = 3 eV is 32% above theirs."}, "in_ωB97M-V": {"dipole_moment_D": 4.21, "mean_polarisability_Å³": 22.0}, "atoms_in_ωB97X-D3(BJ)_Å": "Co 0.000 0.000 0.000; C -1.904 -0.171 1.014; C -0.965 0.559 1.812; C -0.633 1.754 1.098; C -1.358 1.758 -0.124; C -2.144 0.567 -0.176; H -2.371 -1.119 1.284; H -0.622 0.289 2.811; H 0.042 2.538 1.443; H -1.329 2.542 -0.881; H -2.823 0.280 -0.979; C -0.157 0.304 -3.305; P 0.826 -0.452 -1.969; C 0.910 -2.196 -2.508; C 2.512 0.128 -2.374; H -1.191 -0.066 -3.241; H 0.257 0.071 -4.298; H -0.179 1.393 -3.161; H 1.270 -2.287 -3.544; H 1.585 -2.754 -1.842; H -0.091 -2.645 -2.431; H 2.570 1.214 -2.209; H 3.238 -0.358 -1.705; H 2.781 -0.095 -3.419", "run_times": ["ωB97X-D3(BJ) relaxations of a neutral species, with its vibrations, and its single points in four functionals and with spin–orbit coupling, and its ions at that structure, its Hartree–Fock orbitals and its dipole in small fields, in PySCF (24 atoms): 2,203 s on 16 vCPUs (AMD EPYC).", "ωB97X-D3(BJ) single points of a neutral and its cation, with the neutral's Hartree–Fock orbitals and G0W0 levels, in PySCF (24 atoms): 827 s on 16 vCPUs (AMD EPYC)."]}